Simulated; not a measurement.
{"formula": "C10H15N3O5", "space_group": "P2_1", "property": "orbital make-up of the electronic states", "method": {"name": "r²SCAN+rVV10, with Löwdin's projections of the states", "program": "our DFT code", "known_error": "In our tests on 61 crystals, our DFT code and VASP agreed within 0.05 eV on a centre and 1 point on a share nine times in ten, but another choice of orbitals often changes a share by 10 to 60% of itself, and typically moves a centre by 0.1 eV, or by 0.3 for an early metal's d and 0.7 for a metal's p."}, "notes": ["Our DFT code projects the states on free atoms' orbitals, made orthogonal by Löwdin's method, and our own script averages over energy, so counts and shares are approximate.", "A shell's centre is the mean energy of the middle 80% of its filled states, over all its element's atoms, and its marks are the means around their 10% and 90% points. Its count includes its share of the bonds, so a formally empty shell has one too.", "What a shell has below the lowest energy that is counted, as in the 2s bands of N, O and F, is left out, so its count can be short.", "Energies are from the valence-band top, and states are counted down to −12 eV. A shell may have gaps between its marks, so its centre is a mean and needn't be a level. Weight in a distant band can pull a mark far out, and the centre too.", "The shares of the highest filled and the lowest empty state are means over any states that are degenerate with them. Those within 0.3 eV can differ, since a flatter band nearby can outweigh that state.", "The rest of the states lies in shells that aren't named, such as most elements' outer s, or in no orbital, as between the atoms.", "The remaining notes are on the crystal's structure and ground state.", "In a crystal of molecules, the gap in r²SCAN+rVV10 was typically 35 to 45% narrower than by G₀W₀ in our tests."], "structure": {"cell": {"a": 4.875, "b": 12.905, "c": 8.74, "beta": 92.28}, "sites": [["C", "2a", 0.0159, 0.0026, 0.1361], ["C", "2a", 0.1017, 0.6754, 0.7968], ["C", "2a", 0.1559, 0.078, 0.5062], ["C", "2a", 0.1921, 0.9628, 0.5383], ["C", "2a", 0.185, 0.5, 0.976], ["C", "2a", 0.2521, 0.4016, 0.0582], ["C", "2a", 0.2757, 0.0915, 0.3494], ["C", "2a", 0.339, 0.5929, 1.0001], ["C", "2a", 0.454, 0.9373, 0.4553], ["C", "2a", 0.4606, 0.8275, 0.3938], ["H", "2a", 0.1524, 0.9379, 0.1585], ["H", "2a", 0.0555, 0.6051, 0.4907], ["H", "2a", 0.0228, 0.9176, 0.4856], ["H", "2a", 0.0757, 0.3492, 0.0471], ["H", "2a", 0.1721, 0.8696, 0.7144], ["H", "2a", 0.2781, 0.1226, 0.5905], ["H", "2a", 0.2659, 0.8108, 0.3308], ["H", "2a", 0.2977, 0.414, 0.1804], ["H", "2a", 0.3786, 0.1657, 0.3355], ["H", "2a", 0.3747, 0.168, 0.8652], ["H", "2a", 0.3667, 0.3352, 0.8009], ["H", "2a", 0.3682, 0.4517, 0.4667], ["H", "2a", 0.3998, 0.0362, 0.8274], ["H", "2a", 0.4479, 0.7937, 0.9587], ["H", "2a", 0.474, 0.7751, 0.4921], ["O", "2a", 0.0628, 0.7487, 0.7058], ["O", "2a", 0.2131, 0.9437, 0.6973], ["O", "2a", 0.3123, 0.3084, 0.6988], ["O", "2a", 0.4627, 0.0102, 0.33], ["O", "2a", 0.4869, 0.358, 0.9877], ["N", "2a", 0.0614, 0.0876, 0.2234], ["N", "2a", 0.2921, 0.6772, 0.9126], ["N", "2a", 0.467, 0.0993, 0.8883]], "relaxed_in": "r²SCAN+rVV10", "starting_structure": "a measured one from the Crystallography Open Database"}, "values": {"filled_shells": {"C 2p": {"electrons_per_atom": 2.5, "centre_eV": -5.52, "lower_mark_eV": -9.4, "upper_mark_eV": -1.8}, "H 1s": {"electrons_per_atom": 0.6, "centre_eV": -5.73, "lower_mark_eV": -9.8, "upper_mark_eV": -1.8}, "O 2p": {"electrons_per_atom": 4.7, "centre_eV": -3.54, "lower_mark_eV": -8.0, "upper_mark_eV": -0.8}, "N 2p": {"electrons_per_atom": 3.6, "centre_eV": -4.81, "lower_mark_eV": -9.9, "upper_mark_eV": -0.7}}, "shares_within_0.3_eV_of_the_valence_band_top_percent": {"C 2p": 42, "N 2p": 34, "O 2p": 19, "H 1s": 3, "the rest": 2}, "shares_within_0.3_eV_of_the_conduction_band_bottom_percent": {"C 2p": 62, "N 2p": 30, "H 1s": 1, "O 2p": 1, "the rest": 6}, "shares_of_the_highest_filled_state_percent": {"C 2p": 44, "N 2p": 37, "O 2p": 14, "H 1s": 2, "the rest": 2}, "shares_of_the_lowest_empty_state_percent": {"C 2p": 62, "N 2p": 29, "O 2p": 1, "H 1s": 1, "the rest": 7}}, "ground_state": {"method": "r²SCAN+rVV10", "program": "our DFT code", "energy_above_hull_meV_per_atom": 196, "magnetic_order": "none"}, "notes_on_the_results": {"notes": ["The remaining notes are on the crystal's structure and ground state.", "Its volume ends 5% smaller than in the measured structure from which it began. The calculation leaves out thermal and zero-point expansion."]}, "run_times": {"this_property": ["Our DFT code, r²SCAN+rVV10 single point with density of states (66 atoms, 45 k-points, 420-point k-mesh for the density of states): 2.9 min on 16 vCPUs (AMD EPYC)."]}}